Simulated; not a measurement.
{"formula": "SrMg2Ti2O7", "space_group": "Imm2", "property": "piezoelectric response", "method": {"name": "r²SCAN, from the Berry phases and stresses of strained cells, the Born charges and the vibrations at Γ, at 0 K", "program": "dft", "known_error": "In our tests of r²SCAN on three crystals like wurtzite, d₃₃ was 2 to 20% from the measured one, and a soft crystal's coefficients, or those whose electrons' and atoms' parts largely cancel, can be much further off."}, "notes": ["The remaining notes are on the crystal's structure and ground state.", "The gap in r²SCAN is typically 20 to 30% too narrow, by our tests."], "caution": "Some of these results are doubtful; see the notes after them.", "values": {"largest_longitudinal_e_C_per_m2": null, "largest_longitudinal_d_pC_per_N": null, "largest_shear_d_pC_per_N": null, "size_of_hydrostatic_d_pC_per_N": null, "largest_longitudinal_g_mV_m_per_N": null, "largest_thickness_coupling_k2_percent": null, "largest_shear_thickness_coupling_k2_percent": null, "largest_clamped_film_e31f_C_per_m2": null, "largest_harvesting_figure_GPa": null, "e_C_per_m2": null, "d_pC_per_N": null}, "structure": {"cell": {"a": 3.959, "b": 16.518, "c": 4.071}, "sites": [["Sr", "2a", 0, 0, 0], ["Mg", "4d", 0, 0.2502, 0.4616], ["Ti", "4d", 0, 0.3859, 1.0019], ["O", "2b", 0, 0.5, 0.9427], ["O", "4d", 0, 0.1177, 0.459], ["O", "4d", 0, 0.2671, 0.9584], ["O", "4d", 0, 0.3834, 0.4473]], "relaxed_in": "r²SCAN", "starting_structure": "a calculated one from the Alexandria database"}, "ground_state": {"method": "r²SCAN", "program": "dft", "energy_above_hull_meV_per_atom": 39, "magnetic_order": "none"}, "notes_on_the_results": {"notes": ["No reliable coefficients were found. A vibration at Γ is imaginary, at 133i cm⁻¹, so in r²SCAN the crystal would distort, unless zero-point motion or heat holds it. The response to a strain is given only at a minimum. That vibration's kinetic energy is 51% Ti and 41% O. Moving the atoms along the vibration at 133i cm⁻¹ would lower the space group to Cm."]}, "run_times": {"this_property": ["r²SCAN DFPT Γ-point phonons, permittivity and Born charges with their ground state (12 atoms, 64 k-points, further k-points of its own for the field's response): 37 s on 16 vCPUs (AMD EPYC)."]}}